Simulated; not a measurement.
{"what": "The passage of one Pd atom through monolayer 1H-MoSe₂ with two Se vacancies, one in each face and as close as they can be.", "series": ["Metals through monolayer 1H-MoSe₂ with two Se vacancies, one in each face and as close as they can be (the metal changes)", "Pd through openings in monolayer 1H-MoSe₂ (the opening changes)", "Pd through sheets with two chalcogen vacancies, one in each face and as close as they can be (the sheet changes)"], "method": "Plane-wave PAW DFT in our DFT code, with a smooth cutoff about 450 eV, Gaussian smearing of 0.01 eV, a dipole correction and a search for lower electronic states at each minimum and top. Structures, and every value that names no other method, are from r²SCAN+rVV10 on Γ alone, at its own lattice constant. The values of HSE06+rVV10, rev-vdW-DF2, RPBE are single points at those structures, and not their own minima or saddles. HSE06's rVV10 has our DFT code's own fitted damping. RPBE has no dispersion. Each value under energies includes the change that r²SCAN+rVV10 gave on a Γ-centred 3×3 k-mesh. The periodic cell is neutral, with one guest, and the sheet free-standing, with no substrate, metal film or field. Energies are static, with no zero-point or thermal terms, and with collinear spin and no spin–orbit coupling.", "search": "The learned potential PET-MAD-S 1.6 proposed the structures: it dropped the atom on up to ten spots of each face (or of one, where they're alike) and put it at 16 random places in the sheet, all within 2.5 Å of the defect's middle, and relaxed 7 ways through, of which 1 had its minima relaxed in DFT. The minima and tops given here were then relaxed in r²SCAN+rVV10, with every atom free and the cell fixed, the tops by a climbing elastic band. The atom was also dropped into the widest channel in r²SCAN+rVV10 itself. The path is the lowest over all those hops, which may be joined through copies by symmetry. Hops that looked far lower than the highest weren't climbed. No path was tried on which the atom stays behind in place of one of the sheet's, so a lower route may exist.", "lab_check": "The barriers are unchecked, as we found no measured one for a metal's passage through a known opening. Against related measurements, mostly on supported sheets or bulk crystals, r²SCAN+rVV10 missed two of our marks. Taking a top under the free atom's energy plus 0.3 eV as passable, it gave 4 of 5 reported outcomes (3 of them inferred with DFT's help), but not the only one that was blocked, Au at bilayer silica. For K on graphene it gave a binding 46% (0.46 eV) stronger, and a height just over 7% lower, than those on graphite, against marks of 25% and 7%. It met our marks on 6 bond lengths in graphene's holes (1.2% off on average; 4 are EXAFS fits of N-doped carbon powders) and on adatoms' sites and magnetism (5 of 6 right, but not Co's site).", "known_errors": "The search can miss a lower path or minimum. A second one, with other random starts and twice the effort, moved 5 of 58 random cases' barriers by over 0.1 eV: one down by 0.4 eV (53%), and four up by 8 to 14%. Another learned potential led DFT to a barrier over 0.1 eV lower in 2 of 27 (by 4 to 5%), and to such a deeper minimum in 1 of 28 (by 7% of its binding). Cells about twice as large moved 10 barriers by 0.05 eV on average (1.5% of their mean, but 45% of the smallest), and their binding energies by up to 7%, though the cases that depend most on the k-mesh weren't among them. In 4 cases VASP, on the same structures, differed by up to 0.02 eV in the barrier (at most 8%) and up to 0.13 eV in the binding energy (29% of that one).", "definitions": "A minimum counts if the guest has pulled none of the sheet's atoms from its place and lies within 3.3 Å of the defect's axis, or else only where no other was found. A landing is the lowest such one that an atom dropped from that side relaxed into, which can lie within the sheet, or at which the proposed paths stopped at over 2.2 Å from the middle on that side, if the way from there has the same top. A barrier is the path's top over that landing, so it leaves out the energy to get away again afterwards. The binding energy is the free atom's and the empty sheet's, less that of the deepest minimum that counts, which needn't lie on the path. A height is over the sheet's middle plane, as that lies about the atom. The solid metal is fcc Pd.", "empty_sheet": {"cell": "Mo27Se52", "unstrained_lattice_constant_A": 3.304, "faces_are_alike": true, "widest_straight_channel_radius_to_the_nuclei_A": 1.78, "cell_moment_muB": {"r²SCAN+rVV10": 0.0, "HSE06+rVV10": 0.0, "rev-vdW-DF2": 0.0, "RPBE": 0.0}, "highest_filled_and_lowest_empty_level_from_the_upper_vacuum_eV": {"r²SCAN+rVV10": [-5.6, -4.43], "HSE06+rVV10": [-5.84, -4.25]}, "about": "This is the lowest form that was found from starts near the plain cut. One whose atoms have hopped to other sites could be lower.", "largest_move_as_the_opening_relaxed_A": 0.28}, "free_atom_moment_muB": {"r²SCAN+rVV10": 0.0, "HSE06+rVV10": 0.0, "rev-vdW-DF2": 0.0, "RPBE": 0.0}, "energies": {"barrier_from_above_eV": {"r²SCAN+rVV10": 2.56, "HSE06+rVV10": 2.55, "rev-vdW-DF2": 2.5, "RPBE": 2.83}, "binding_energy_eV": {"r²SCAN+rVV10": 4.28, "HSE06+rVV10": 3.88, "rev-vdW-DF2": 3.94, "RPBE": 3.03}, "top_over_the_free_atom_eV": {"r²SCAN+rVV10": -1.72, "HSE06+rVV10": -1.34, "rev-vdW-DF2": -1.44, "RPBE": -0.2}, "deepest_minimum_over_the_solid_metal_eV": {"r²SCAN+rVV10": 0.16}, "top_over_the_solid_metal_eV": {"r²SCAN+rVV10": 2.72}, "deepest_minimum_over_an_adatom_on_the_perfect_sheet_eV": {"r²SCAN+rVV10": -1.79, "HSE06+rVV10": -1.81, "rev-vdW-DF2": -1.77, "RPBE": -1.64}, "top_over_an_adatom_on_the_perfect_sheet_eV": {"r²SCAN+rVV10": 0.77, "HSE06+rVV10": 0.74, "rev-vdW-DF2": 0.73, "RPBE": 1.19}}, "agreement": {"barrier_from_above": "The 4 functionals span 0.33 eV (13% of r²SCAN+rVV10's value), and agree on the sign.", "binding_energy": "The 4 functionals span 1.25 eV (29% of r²SCAN+rVV10's value), and agree on the sign.", "top_over_the_free_atom": "The 4 functionals span 1.52 eV (88% of r²SCAN+rVV10's value), and agree on the sign."}, "rates": {"about": "log₁₀ of the passages a second of an atom at the upper landing, by Arrhenius's law with an assumed, and not calculated, attempt frequency of 10¹³ per second. It leaves out getting away on the far side, and the atom's leaving by easier ways.", "at_100_C": {"r²SCAN+rVV10": -21.6, "HSE06+rVV10": -21.4, "rev-vdW-DF2": -20.8, "RPBE": -25.2, "spread_in_decades": 4.5}, "at_400_C": {"r²SCAN+rVV10": -6.2, "HSE06+rVV10": -6.1, "rev-vdW-DF2": -5.7, "RPBE": -8.2, "spread_in_decades": 2.5}}, "landing_from_above": {"height_A": 2.05, "nearest_neighbours_A": {"Mo": [2.66, 2.66, 2.66]}, "guest_hirshfeld_moment_muB": 0.0, "guest_bader_charge_e": -0.18, "largest_move_of_a_sheet_atom_A": 0.07, "cell_moment_muB": {"r²SCAN+rVV10": 0.0, "HSE06+rVV10": 0.0, "rev-vdW-DF2": 0.0, "RPBE": 0.0}, "highest_filled_and_lowest_empty_level_from_the_upper_vacuum_eV": {"r²SCAN+rVV10": [-5.47, -4.26], "HSE06+rVV10": [-5.71, -4.08]}}, "top_of_the_path": {"height_A": -0.48, "nearest_neighbours_A": {"Mo": [2.34, 2.35, 2.35]}, "guest_hirshfeld_moment_muB": 0.0, "guest_bader_charge_e": -0.62, "sheet_bonds_opened": ["Mo–Mo from 2.82 to 4.00 Å", "Mo–Mo from 2.82 to 3.99 Å", "Mo–Mo from 2.82 to 3.97 Å"], "largest_move_of_a_sheet_atom_A": 0.69, "cell_moment_muB": {"r²SCAN+rVV10": 0.0, "HSE06+rVV10": 0.0, "rev-vdW-DF2": 0.0, "RPBE": 0.0}, "highest_filled_and_lowest_empty_level_from_the_upper_vacuum_eV": {"r²SCAN+rVV10": [-5.12, -4.72], "HSE06+rVV10": [-5.51, -4.65]}, "energy_of_bending_the_sheet_alone_eV": 3.26}, "path": {"about": "From above to below, in r²SCAN+rVV10, without the finer mesh. Energies count from the landing from above, and the images' include the smearing's entropy.", "steps": [{"minimum_eV": 0.0, "height_A": 2.05, "nearest_neighbours_A": {"Mo": [2.66, 2.66, 2.66]}}, {"hop": "climbed", "top_eV": 2.56, "images_height_A": [2.05, 1.62, 1.07, 0.21, -0.48, -1.24, -1.73, -2.05], "images_eV": [0.0, 0.82, 2.1, 2.51, 2.56, 1.79, 0.55, 0.0], "images_cell_moment_muB": [0.0, 0.0, 0.0, 0.0, 0.0, 0.0, 0.0, 0.0]}, {"minimum_eV": 0.0, "height_A": -2.05, "nearest_neighbours_A": {"Mo": [2.66, 2.66, 2.66]}}], "crosses_this_far_from_the_axis_A": 0.0}, "structures": {"about": "Cartesian positions in Å, from r²SCAN+rVV10, of the guest and of 24 of the sheet's atoms about its way.", "cell": [[14.866, 8.583, 0.0], [-14.866, 8.583, 0.0], [0.0, 0.0, 17.0]], "empty": ["Mo 3.24 -1.87 0.00", "Mo 1.41 0.81 0.00", "Se 3.15 0.02 1.65", "Se 3.15 0.02 -1.65", "Mo 4.89 0.96 0.00", "Mo -1.41 0.81 0.00", "Mo -3.28 3.76 0.00", "Se -1.59 2.72 1.65", "Se -1.59 2.72 -1.65", "Mo 0.00 3.74 0.00", "Se 1.59 2.72 1.65", "Se 1.59 2.72 -1.65", "Mo 3.28 3.76 0.00", "Mo -1.62 -4.72 0.00", "Mo -3.24 -1.87 0.00", "Se -1.56 -2.74 1.65", "Se -1.56 -2.74 -1.65", "Mo 1.62 -4.72 0.00", "Mo 0.00 -1.63 0.00", "Se 1.56 -2.74 1.65", "Se 1.56 -2.74 -1.65", "Mo -4.89 0.96 0.00", "Se -3.15 0.02 1.65", "Se -3.15 0.02 -1.65"], "landing_from_above": ["Pd 0.00 0.00 2.05", "Mo 3.25 -1.88 0.00", "Mo 1.47 0.85 0.00", "Se 3.18 0.02 1.65", "Se 3.18 0.01 -1.66", "Mo 4.91 0.96 0.00", "Mo -1.47 0.85 0.01", "Mo -3.28 3.77 0.00", "Se -1.60 2.74 1.65", "Se -1.60 2.75 -1.66", "Mo 0.00 3.76 0.00", "Se 1.60 2.74 1.65", "Se 1.60 2.74 -1.65", "Mo 3.28 3.77 0.00", "Mo -1.62 -4.72 0.00", "Mo -3.25 -1.88 0.00", "Se -1.57 -2.76 1.65", "Se -1.58 -2.75 -1.66", "Mo 1.62 -4.73 0.00", "Mo 0.00 -1.70 0.00", "Se 1.57 -2.76 1.65", "Se 1.58 -2.76 -1.66", "Mo -4.91 0.96 0.00", "Se -3.17 0.02 1.65", "Se -3.18 0.01 -1.65"], "top_of_the_path": ["Pd 0.00 0.01 -0.50", "Mo 3.23 -1.87 -0.02", "Mo 2.00 1.16 -0.04", "Se 3.34 0.00 1.70", "Se 3.37 0.00 -1.74", "Mo 5.01 0.91 0.00", "Mo -1.99 1.15 -0.03", "Mo -3.30 3.88 0.00", "Se -1.67 2.88 1.70", "Se -1.69 2.91 -1.73", "Mo 0.00 3.73 -0.02", "Se 1.67 2.89 1.70", "Se 1.69 2.92 -1.73", "Mo 3.30 3.88 0.00", "Mo -1.71 -4.80 0.00", "Mo -3.22 -1.86 -0.02", "Se -1.66 -2.89 1.70", "Se -1.68 -2.92 -1.73", "Mo 1.71 -4.79 0.00", "Mo 0.00 -2.29 -0.03", "Se 1.66 -2.89 1.70", "Se 1.67 -2.92 -1.73", "Mo -5.01 0.92 0.00", "Se -3.33 0.00 1.70", "Se -3.37 0.01 -1.73"]}, "run_times": ["relaxation with r²SCAN+rVV10 in our DFT code (3 atoms): 7 s on 8 vCPUs (AMD EPYC).", "starting structures, relaxed by the learned potential PET-MAD-S 1.6 (79 atoms): 41 s on 4 vCPUs (AMD EPYC).", "r²SCAN+rVV10 relaxations in our DFT code, with searches for lower electronic states, 17 runs (79 to 80 atoms): 153 to 308 s each on 16 vCPUs (AMD EPYC, Intel Xeon).", "a search for resting places and paths, by the learned potential PET-MAD-S 1.6 (80 atoms): 925 s on 8 vCPUs (AMD EPYC).", "r²SCAN+rVV10 climbing elastic band in our DFT code, with a search for lower electronic states at its top, 2 runs (80 atoms): 965 to 5,163 s each on 16 vCPUs (AMD EPYC).", "single points in our DFT code, with searches for lower electronic states, by r²SCAN+rVV10, rev-vdW-DF2, RPBE, 4 runs (1 to 80 atoms): 143 to 1,480 s each on 16 vCPUs (AMD EPYC).", "HSE06+rVV10 single point in our DFT code, started from r²SCAN+rVV10's, with searches for lower electronic states, 4 runs (1 to 80 atoms): 25 to 73 s each on one H200.", "single points in our DFT code, with searches for lower electronic states, by r²SCAN+rVV10 (79 atoms): 766 s on 16 vCPUs (AMD EPYC).", "r²SCAN+rVV10 relaxation of the solid metal in our DFT code (1 atoms): 8 s on 8 vCPUs (AMD EPYC)."]}